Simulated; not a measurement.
{"formula": "LaNiRhGaSn", "space_group": "P4/nmm", "property": "orbital make-up of the electronic states", "method": {"name": "r²SCAN, with Löwdin's projections of the states", "program": "our DFT code", "known_error": "In our tests on 61 crystals, our DFT code and VASP agreed within 0.05 eV on a centre and 1 point on a share nine times in ten, but another choice of orbitals often changes a share by 10 to 60% of itself, and typically moves a centre by 0.1 eV, or by 0.3 for an early metal's d and 0.7 for a metal's p."}, "notes": ["Our DFT code projects the states on free atoms' orbitals, made orthogonal by Löwdin's method, and our own script averages over energy, so counts and shares are approximate.", "A shell's centre is the mean energy of the middle 80% of its filled states, over all its element's atoms, and its marks are the means around their 10% and 90% points. Its count includes its share of the bonds, so a formally empty shell has one too.", "Energies are from the Fermi level, and states are counted down to −12 eV, or −17 for La 5d, Ga 4s, Ga 4p, Sn 5s and Sn 5p. A shell may have gaps between its marks, so its centre is a mean and needn't be a level. Weight in a distant band can pull a mark far out, and the centre too.", "Densities of states are of both spins, and are converged to about 5%, except beside narrow peaks and in dips. Those at the Fermi level are averaged over about 0.1 eV, so beside a steep edge they take in its tail.", "The rest of the states lies in shells that aren't named, such as most elements' outer s, or in no orbital, as between the atoms. Most metals' empty p shells aren't projected on, so their neighbours' counts and shares take in part of that weight.", "The d shell of La is wide enough to take in part of the neighbours' states, so its weight in the filled states and at the Fermi level can be too high.", "The f shell of La is empty in the free atom, so its count is mixed in from other states, and its weight in the filled states and at the Fermi level depends much on the projection.", "These states are calculated without spin–orbit coupling, which would split Sn 5p."], "values": {"filled_shells": {"La 5d": {"electrons_per_atom": 2.1, "centre_eV": -2.44, "lower_mark_eV": -6.9, "upper_mark_eV": -0.2}, "La 4f": {"electrons_per_atom": 0.2, "centre_eV": -1.65, "lower_mark_eV": -4.4, "upper_mark_eV": -0.2}, "Ni 3d": {"electrons_per_atom": 8.9, "centre_eV": -1.73, "lower_mark_eV": -2.7, "upper_mark_eV": -0.9}, "Rh 4d": {"electrons_per_atom": 8.4, "centre_eV": -2.43, "lower_mark_eV": -4.0, "upper_mark_eV": -1.2}, "Ga 4s": {"electrons_per_atom": 1.2, "centre_eV": -6.32, "lower_mark_eV": -8.4, "upper_mark_eV": -2.7}, "Ga 4p": {"electrons_per_atom": 2.2, "centre_eV": -2.67, "lower_mark_eV": -6.9, "upper_mark_eV": -0.3}, "Sn 5s": {"electrons_per_atom": 1.3, "centre_eV": -7.88, "lower_mark_eV": -8.7, "upper_mark_eV": -4.1}, "Sn 5p": {"electrons_per_atom": 2.7, "centre_eV": -2.95, "lower_mark_eV": -4.5, "upper_mark_eV": -0.7}}, "states_at_the_fermi_level_per_eV_per_atom": 0.67, "mean_states_per_eV_per_atom_in_ranges_from_the_fermi_level": {"−1.5 to 0 eV": 0.89, "−0.3 to 0 eV": 0.73, "0 to 0.3 eV": 0.6, "0 to 1.5 eV": 0.5}, "shares_at_the_fermi_level_percent": {"La 5d": 27, "Ga 4p": 20, "Ni 3d": 17, "Sn 5p": 12, "Rh 4d": 12, "La 4f": 3, "Sn 5s": 2, "Ga 4s": 1, "the rest": 7}, "states_at_the_fermi_level_per_eV_per_atom_of_its_element": {"La 5d": 0.9, "La 4f": 0.089, "Ni 3d": 0.57, "Rh 4d": 0.41, "Ga 4s": 0.029, "Ga 4p": 0.66, "Sn 5s": 0.055, "Sn 5p": 0.42}}, "structure": {"origin_choice": 2, "cell": {"a": 4.366, "c": 10.233}, "sites": [["La", "2c", 0.25, 0.25, 0.264], ["Ni", "2c", 0.25, 0.25, 0.6091], ["Rh", "2a", 0.75, 0.25, 0], ["Ga", "2b", 0.75, 0.25, 0.5], ["Sn", "2c", 0.25, 0.25, 0.8577]], "relaxed_in": "r²SCAN", "starting_structure": "a calculated one from the Open Quantum Materials Database"}, "ground_state": {"method": "r²SCAN", "program": "our DFT code", "energy_above_hull_meV_per_atom": 41, "magnetic_order": "none"}, "notes_on_the_results": {"notes": ["Within 1.5 eV of the Fermi level the density of states, per eV and atom and averaged over about 0.1 eV, is highest (3.22) at the lower end of that range. Within 1.5 eV of the Fermi level it is lowest (0.36) at +1.20 eV."]}, "run_times": {"this_property": ["Our DFT code, r²SCAN single point with density of states (10 atoms, 256 k-points, 1,575-point k-mesh for the density of states): 26 s on 16 vCPUs (AMD EPYC)."]}}